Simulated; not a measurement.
{"formula": "Y3Ga5S12", "space_group": "Ia-3d", "property": "relaxed structure and formation energy", "method": {"name": "r²SCAN", "program": "dft", "known_error": "On compounds other than oxides and halides in our tests, it missed measured formation enthalpies by 0.06 eV per atom and volumes by 1.6% on average. Its competing phases and elements may have used any of our builds. Put on one zero, their energies agreed within 0.13 meV per atom in nine of ten, but about one magnetic run in fifty ended in another state."}, "notes": ["A learned potential took the relaxation's first steps, and DFT finished it. No distortion of lower symmetry was looked for, except any that an order of spins or orbitals brings, so the crystal may be unstable against one.", "The hull is built from a list of measured and predicted phases of these elements, in the same method. Most of those were relaxed by a learned potential and then loosely by DFT, which in a few left the potential's cell as it was.", "In our tests the cohesive energies of 22 transition metals missed by 0.4 eV per atom on average, and a compound carries its elements' errors in proportion.", "A label such as Ga1 counts that element's sites, in the structure's order.", "The formation energy is relative to hcp Y (ferromagnetic in r²SCAN, unlike the real metal; the moments lower that metal by about 40 meV per Y atom), α-Ga and orthorhombic S₈.", "Our list of phases has no other structure of this formula, so none was compared.", "The gap in r²SCAN is typically 20 to 30% too narrow, by our tests."], "structure": {"cell": {"a": 14.974}, "sites": [["Y", "24c", 0.125, 0, 0.25], ["Ga", "16a", 0, 0, 0], ["Ga", "24d", 0.375, 0, 0.25], ["S", "96h", 0.0272, 0.0587, 0.6502]], "relaxed_in": "r²SCAN", "before_relaxation": {"source": "a calculated one from the Alexandria database", "space_group": "Ia-3d", "cell": {"a": 15.073}, "sites": [["Y", "24c", 0.125, 0, 0.25], ["Ga", "16a", 0, 0, 0], ["Ga", "24d", 0.375, 0, 0.25], ["S", "96h", 0.0263, 0.0591, 0.6505]]}}, "values": {"formation_energy_eV_per_atom": -1.371, "energy_above_hull_meV_per_atom": 44, "cohesive_energy_eV_per_atom": 4.47, "band_gap_eV": 1.78, "gap_is_direct": true, "least_direct_gap_eV": 1.78, "density_g_per_cm3": 3.96, "volume_Å3_per_atom": 20.98, "magnetic_order": "none", "dimensions_of_bonding": 3, "is_polar": false, "nearest_neighbours_Å": {"Ga–S": 2.27, "Y–S": 2.86}, "neighbours": {"Y": "8 S (4 at 2.86 and 4 at 2.92 Å)", "Ga1": "6 S at 2.45 Å [GaS₆ octahedron, angles 83 to 97°]", "Ga2": "4 S at 2.27 Å [GaS₄ tetrahedron, angles 100 to 115°]", "S": "2 Ga at 2.27 and 2.45 Å (125° apart) and 2 Y at 2.86 and 2.92 Å"}, "shortest_distances_of_other_pairs_Å": {"Y–Ga": 3.74}, "lowest_mixture_of_other_formulas": [{"formula": "Ga2S3", "space_group": "Cc", "share_of_atoms": 0.5, "formation_energy_eV_per_atom": -0.813, "structure_is_from": "the Materials Project"}, {"formula": "Y3GaS6", "space_group": "Cmc2_1", "share_of_atoms": 0.5, "formation_energy_eV_per_atom": -2.017, "structure_is_from": "the Materials Project"}], "energy_above_that_mixture_meV_per_atom": 44}, "notes_on_the_results": {"notes": ["Through its 8 S, Y shares edges with 4 Y and 6 Ga, and corners with 4 Ga. Through its 6 S, Ga1 shares edges with 6 Y, and corners with 6 Ga (Ga–S–Ga 125°). Through its 4 S, Ga2 shares edges with 2 Y, and corners with 4 Y and 4 Ga (Ga–S–Ga 125°).", "No moments survive from a start with parallel spins.", "The band gap is direct, at Γ."]}, "run_times": {"relaxation_and_ground_state": ["The learned potential PET-MAD, first guess at the structure, which DFT may not use (80 atoms): 15 s on 4 vCPUs (AMD EPYC).", "r²SCAN single point, 2 runs (80 atoms): 12 s (2×2×2 k-mesh, spin-polarised) and 21 s (3×3×3 k-mesh) on 16 vCPUs.", "r²SCAN relaxation (80 atoms, 2×2×2 k-mesh, 4 steps): 65 s on 16 vCPUs (Intel Xeon).", "r²SCAN single point with band energies, 2 runs (80 atoms, 2×2×2 k-mesh): 15 s (bands at 2 k-points) and 38 s (bands at 7 k-points) on 16 vCPUs (Intel Xeon).", "Together these used 41 vCPU-minutes."]}}